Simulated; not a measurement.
{"formula": "CH10AlFN2O6P2", "space_group": "Cmcm", "property": "point defect", "of": {"defect": "S on N's site"}, "method": {"name": "HSE06 supercell at one k-point, with the atoms held where r²SCAN+rVV10 left them after a search in PBEsol, and corrected for its size", "program": "VASP 6.6.1, with our DFT code for the band gap and the permittivities, and pydefect 0.10.1 for the correction"}, "notes": ["Charges from +1 to −1 were calculated, in a supercell of 92 atoms whose images lie 9.1 Å apart. There, at one mean-value k-point, away from Γ, VASP relaxed eleven defect structures with PBEsol, and then, with r²SCAN+rVV10, the best at each charge that the defect held. A relaxation stops, often at its first step in the second functional, once it is predicted to gain under 4 meV more in the first or 8 meV in the second, and that gain is counted. One that runs out of steps may have up to 50 meV left. The size correction (after Kumagai and Oba) uses a static permittivity of 4.6 to 5.6 by axis.", "Only the nearest neighbours are listed, so longer bonds may be left out.", "The remaining notes are on the crystal's structure and ground state.", "The gap in r²SCAN+rVV10 is typically 20 to 30% too narrow, by our tests."], "caution": "Some of these results are doubtful; see the notes after them.", "structure": {"cell": {"a": 16.613, "b": 7.374, "c": 7}, "sites": [["N", "8g", 0.1782, 0.238, 0.25], ["H", "8f", 0, 0.5167, 0.6261], ["H", "8g", 0.1764, 0.3792, 0.25], ["H", "8g", 0.2373, 0.1919, 0.25], ["H", "16h", 0.1477, 0.1944, 0.1301], ["Al", "4a", 0, 0, 0], ["C", "4c", 0, 0.5726, 0.25], ["P", "8g", 0.0885, 0.7166, 0.25], ["O", "8g", 0.1652, 0.6086, 0.25], ["O", "16h", 0.0807, 0.1639, 0.5701], ["F", "4c", 0, 0.0935, 0.25]], "relaxed_in": "r²SCAN+rVV10", "starting_structure": "a measured one from the Crystallography Open Database"}, "values": {"host_band_gap_eV": 7.34, "stable_charges": [1, -1], "transition_levels": [{"charges": "+1/-1", "above_valence_band_eV": 4.16, "below_conduction_band_eV": 3.18}]}, "ground_state": {"method": "r²SCAN+rVV10", "program": "our DFT code", "energy_above_hull_meV_per_atom": 0, "magnetic_order": "none"}, "notes_on_the_results": {"notes": ["VASP then ran HSE06 on three of the defect's structures and on the perfect cell, with the atoms held. Those are the states that were stable in r²SCAN or might become so, and the hybrid hasn't tested any other charge. The valence-band top is the perfect cell's highest level, moved by r²SCAN's step from its k-point to the true top, and the gap of 7.3 eV is HSE06's by our DFT code.", "As the Fermi level rises through the gap, the defect's charge goes from +1 to −1. (+1/−1) lies 4.16 eV above the valence-band top and 3.18 eV below the conduction-band bottom. It takes more than one electron at once (negative U), and there the charge 0 lies 1.32 eV higher.", "Counting from the valence-band top, the study from r²SCAN+rVV10's energies, in the same gap, has (+1/−1) at 4.00 eV.", "At a charge of +1, it has 2 H at 1.37 to 1.65 Å, where N had 4 H at 1.04 Å (of which 2 H are now 1.74 to 1.87 Å away), and lies 0.3 Å off the site, and one H atom has moved 1.0 Å away from the defect's site. At a charge of −1, it has 2 H at 1.35 Å, where N had 4 H at 1.04 Å (of which 2 H are now 2.54 to 3.17 Å away), and lies 0.9 Å off the site, and one H atom has moved 2.7 Å away from the defect's site.", "At a charge of +1, HSE06 leaves a force of 1.3 eV/Å, net of any in the perfect cell, on an atom, so that state might gain up to some tenths of an eV by relaxing.", "HSE06 often makes so wide a gap too narrow, by a few tenths of an eV or, in the widest, by over 2 eV, so levels may lie further from one edge or both than is given, and one just inside the true gap may be missed."], "on_the_method": {"known_error": "Twenty donors' levels were 0.13 eV from measured ones on average, but the eight deeper than 0.1 eV were 0.3 off and the worst 1.2."}}, "run_times": {"this_property": ["Our DFT code, r²SCAN single point (46 atoms, 24 k-points): 11 s on 4 vCPUs (AMD EPYC).", "Our DFT code, r²SCAN single point (46 atoms, 90 k-points): 11 s on 16 vCPUs (AMD EPYC).", "Our DFT code, r²SCAN single point with band energies, 2 runs (46 atoms, 24 k-points): 8 s (bands at 18 k-points) and 11 s (bands at 33 k-points) on 16 vCPUs (AMD EPYC).", "Our DFT code, HSE06 single point with band energies (46 atoms, 3×3×3 k-mesh, bands at 2 k-points): 2.1 min on 16 vCPUs (AMD EPYC).", "Our DFT code, r²SCAN single point with band energies (46 atoms, 48 k-points, bands at 4 k-points): 8 s on 16 vCPUs (AMD EPYC).", "Our DFT code, r²SCAN DFPT Γ-point phonons, permittivity and Born charges with their ground state (46 atoms, 24 k-points, further k-points of its own for the field's response): 65 s on 16 vCPUs (AMD EPYC).", "pydefect, finite-size charge corrections, 16 runs: 2 to 4 s each on 4 vCPUs, summing to 42 s.", "Its runs, timed or not, include those on the perfect crystal, and the semilocal search for the defect's structures."]}}